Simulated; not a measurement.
{"formula": "PrMn2Si2", "space_group": "I4/mmm", "property": "plasma frequency and Fermi velocity", "method": {"name": "r²SCAN", "program": "Our DFT code and BoltzTraP2 26.3.1", "known_error": "In our tests on 28 metals, its plasma frequencies missed the measured ones by 13% in the median and were mostly too high, most of all in the magnets Fe and FeSn, at 1.7 and 2.6 times the measured."}, "notes": ["BoltzTraP2 interpolated the bands from 210 irreducible k-points. The sums over the Fermi surface are at 300 K, without spin–orbit coupling. The plasma frequency is Drude's, unscreened. All electrons are taken to have one mean free path λ, which isn't calculated. Correlations that make electrons heavier are left out.", "These are the figures of the magnetic order that is given, and can change much with that order.", "The remaining notes are on the crystal's structure and ground state.", "Pr is calculated as trivalent, with its 4f electrons held in the core, so their moment and levels are left out. Its PAW file is pslibrary's, regenerated with an added f projector that was set by agreement with VASP.", "r²SCAN can give a metal moments that are too large, or that the real one lacks, and can choose the wrong order.", "r²SCAN's large moments on Mn made several metals' volumes over 5% too large in our tests."], "caution": "The crystal's structure or ground state is in some doubt; see the notes after the results.", "values": {"plasma_frequency_eV": 2.47, "rms_fermi_velocity_1e5_m_per_s": 2.65, "resistivity_times_mean_free_path_1e-16_ohm_m2": 21.8, "lowest_plasma_frequency_eV": 2.24, "highest_plasma_frequency_eV": 2.87, "resistivity_times_mean_free_path_along_best_axis_1e-16_ohm_m2": 16.7, "resistivity_times_mean_free_path_along_worst_axis_1e-16_ohm_m2": 25.9}, "structure": {"cell": {"a": 4.149, "c": 10.482}, "sites": [["Pr", "2a", 0, 0, 0], ["Mn", "4d", 0, 0.5, 0.25], ["Si", "4e", 0, 0, 0.382]], "relaxed_in": "r²SCAN", "starting_structure": "a measured one from the Crystallography Open Database"}, "ground_state": {"method": "r²SCAN", "program": "our DFT code", "energy_above_hull_meV_per_atom": 0, "magnetic_order_without_4f_moments": "antiferromagnetic"}, "notes_on_the_results": {"notes": ["The plasma frequency is 2.24 eV in the ab plane and 2.87 along c, with a root mean square of 2.47.", "The resistivity times λ is 25.9 × 10⁻¹⁶ Ω m² in the ab plane and 16.7 along c, with a harmonic mean of 21.8.", "The remaining notes are on the crystal's structure and ground state.", "Its volume ends 6% larger than in the measured structure from which it began, which is beyond the usual error."]}, "run_times": {"this_property": ["Our DFT code, r²SCAN single point with band energies, 3 runs (5 atoms, 1,568 k-points, spin-polarised): from 11 s (bands at 320 k-points) to 13 s (bands at 210 k-points) on 16 vCPUs (AMD EPYC), summing to 36 s.", "BoltzTraP2, band interpolation and Boltzmann transport, 2 runs (5 atoms, 6 bands): 3 s (89 irreducible k-points) and 4 s (210 irreducible k-points) on 4 vCPUs (Intel Xeon).", "Together these used 10 vCPU-minutes."]}}